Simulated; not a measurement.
{"formula": "Dy2O3", "space_group": "C2/m", "property": "infrared spectrum", "method": {"name": "r²SCAN, from the harmonic vibrations at Γ and the Born charges", "program": "our DFT code", "known_error": "In our tests of r²SCAN on 200 measured infrared and Raman lines of 41 crystals, half of the frequencies were within 1.6% and nine in ten within 7%, soft ones worst, but no intensity was compared with a measurement; none of those tests used our PAW files with 4f in the core."}, "notes": ["By symmetry, the optical modes are 14Ag + 7Bg, seen in Raman spectra alone; and 7Au + 14Bu, seen in infrared spectra alone.", "The lines are at their harmonic, transverse frequencies. Stability away from Γ wasn't calculated. Intensities are areas, averaged over directions and for a mole of the formula as it's written. A relative one has the largest as 100, and is null where symmetry forbids the line. Brackets give the direction of the field that is absorbed. Only the main shares of the kinetic energy are given. A line with no motion named may still stretch bonds.", "The remaining notes are on the crystal's structure and ground state.", "Dy is calculated as trivalent, with its 4f electrons held in the core, so their moment and levels are left out. Its PAW file is pslibrary's, regenerated with an added f projector that was set by agreement with VASP.", "The gap in r²SCAN is usually too narrow, but the 4f levels that are left out, above all Pr's and Tb's, can really lie inside a wide gap, and make the real one narrower still."], "caution": "Some of these results are doubtful; see the notes after them.", "structure": {"cell": {"a": 13.91, "b": 3.486, "c": 8.596, "beta": 100.07}, "sites": [["Dy", "4i", 0.135, 0, 0.487], ["Dy", "4i", 0.1907, 0, 0.1373], ["Dy", "4i", 0.4669, 0, 0.1869], ["O", "2a", 0, 0, 0], ["O", "4i", 0.0287, 0, 0.6564], ["O", "4i", 0.2941, 0, 0.3764], ["O", "4i", 0.3251, 0, 0.0299], ["O", "4i", 0.3721, 0, 0.7175]], "relaxed_in": "r²SCAN", "starting_structure": "a calculated one from the Open Quantum Materials Database"}, "values": {"infrared_active_lines": 21, "strongest_line_cm-1": 288, "its_intensity_km_per_mol": 867, "total_intensity_km_per_mol": 3999, "highest_polar_longitudinal_frequency_cm-1": 632, "lines": [{"frequency_cm-1": 69, "symmetry": "Bg", "relative_intensity": null, "raman_active": true, "kinetic_energy": "Dy 94%"}, {"frequency_cm-1": 73, "symmetry": "Au (∥ b)", "relative_intensity": 1, "raman_active": false, "kinetic_energy": "Dy 92%"}, {"frequency_cm-1": 74, "symmetry": "Bu (⊥ b)", "relative_intensity": 9, "raman_active": false, "kinetic_energy": "Dy 77%, O 23%"}, {"frequency_cm-1": 88, "symmetry": "Ag", "relative_intensity": null, "raman_active": true, "kinetic_energy": "Dy 96%"}, {"frequency_cm-1": 100, "symmetry": "Bg", "relative_intensity": null, "raman_active": true, "kinetic_energy": "Dy 97%"}, {"frequency_cm-1": 100, "symmetry": "Au (∥ b)", "relative_intensity": 0, "raman_active": false, "kinetic_energy": "Dy 97%"}, {"frequency_cm-1": 106, "symmetry": "Bu (⊥ b)", "relative_intensity": 2, "raman_active": false, "kinetic_energy": "Dy 94%"}, {"frequency_cm-1": 112, "symmetry": "Ag", "relative_intensity": null, "raman_active": true, "kinetic_energy": "Dy 95%"}, {"frequency_cm-1": 119, "symmetry": "Bg", "relative_intensity": null, "raman_active": true, "kinetic_energy": "Dy 98%"}, {"frequency_cm-1": 126, "symmetry": "Ag", "relative_intensity": null, "raman_active": true, "kinetic_energy": "Dy 93%"}, {"frequency_cm-1": 135, "symmetry": "Bu (⊥ b)", "relative_intensity": 10, "raman_active": false, "kinetic_energy": "Dy 66%, O 34%"}, {"frequency_cm-1": 162, "symmetry": "Ag", "relative_intensity": null, "raman_active": true, "kinetic_energy": "Dy 80%, O 20%"}, {"frequency_cm-1": 177, "symmetry": "Bu (⊥ b)", "relative_intensity": 18, "raman_active": false, "kinetic_energy": "Dy 66%, O 34%"}, {"frequency_cm-1": 178, "symmetry": "Ag", "relative_intensity": null, "raman_active": true, "kinetic_energy": "Dy 95%"}, {"frequency_cm-1": 216, "symmetry": "Bu (⊥ b)", "relative_intensity": 36, "raman_active": false, "kinetic_energy": "Dy 52%, O 48%"}, {"frequency_cm-1": 223, "symmetry": "Ag", "relative_intensity": null, "raman_active": true, "kinetic_energy": "Dy 95%"}, {"frequency_cm-1": 253, "symmetry": "Bu (⊥ b)", "relative_intensity": 28, "raman_active": false, "kinetic_energy": "O 70%, Dy 30%"}, {"frequency_cm-1": 257, "symmetry": "Au (∥ b)", "relative_intensity": 94, "raman_active": false, "kinetic_energy": "O 91%", "motion": "stretches Dy–O"}, {"frequency_cm-1": 272, "symmetry": "Ag", "relative_intensity": null, "raman_active": true, "kinetic_energy": "O 79%, Dy 21%"}, {"frequency_cm-1": 279, "symmetry": "Ag", "relative_intensity": null, "raman_active": true, "kinetic_energy": "O 88%", "motion": "stretches Dy–O"}, {"frequency_cm-1": 288, "symmetry": "Bu (⊥ b)", "relative_intensity": 100, "raman_active": false, "kinetic_energy": "O 89%", "motion": "stretches Dy–O"}, {"frequency_cm-1": 299, "symmetry": "Bu (⊥ b)", "relative_intensity": 0, "raman_active": false, "kinetic_energy": "O 90%", "motion": "stretches Dy–O"}, {"frequency_cm-1": 309, "symmetry": "Au (∥ b)", "relative_intensity": 20, "raman_active": false, "kinetic_energy": "O 98%", "motion": "stretches Dy–O"}, {"frequency_cm-1": 313, "symmetry": "Bg", "relative_intensity": null, "raman_active": true, "kinetic_energy": "O 97%", "motion": "stretches Dy–O"}, {"frequency_cm-1": 370, "symmetry": "Au (∥ b)", "relative_intensity": 7, "raman_active": false, "kinetic_energy": "O 94%", "motion": "stretches Dy–O"}, {"frequency_cm-1": 379, "symmetry": "Bu (⊥ b)", "relative_intensity": 59, "raman_active": false, "kinetic_energy": "O 93%", "motion": "stretches Dy–O"}, {"frequency_cm-1": 397, "symmetry": "Ag", "relative_intensity": null, "raman_active": true, "kinetic_energy": "O 98%", "motion": "stretches Dy–O"}, {"frequency_cm-1": 407, "symmetry": "Bg", "relative_intensity": null, "raman_active": true, "kinetic_energy": "O 97%", "motion": "stretches Dy–O"}, {"frequency_cm-1": 415, "symmetry": "Au (∥ b)", "relative_intensity": 17, "raman_active": false, "kinetic_energy": "O 97%", "motion": "stretches Dy–O"}, {"frequency_cm-1": 426, "symmetry": "Bu (⊥ b)", "relative_intensity": 10, "raman_active": false, "kinetic_energy": "O 98%", "motion": "stretches Dy–O"}, {"frequency_cm-1": 437, "symmetry": "Ag", "relative_intensity": null, "raman_active": true, "kinetic_energy": "O 98%", "motion": "stretches Dy–O"}, {"frequency_cm-1": 439, "symmetry": "Bg", "relative_intensity": null, "raman_active": true, "kinetic_energy": "O 97%", "motion": "stretches Dy–O"}, {"frequency_cm-1": 451, "symmetry": "Bg", "relative_intensity": null, "raman_active": true, "kinetic_energy": "O 99%", "motion": "stretches Dy–O"}, {"frequency_cm-1": 453, "symmetry": "Au (∥ b)", "relative_intensity": 18, "raman_active": false, "kinetic_energy": "O 97%", "motion": "stretches Dy–O"}, {"frequency_cm-1": 470, "symmetry": "Ag", "relative_intensity": null, "raman_active": true, "kinetic_energy": "O 97%", "motion": "stretches Dy–O"}, {"frequency_cm-1": 477, "symmetry": "Bu (⊥ b)", "relative_intensity": 13, "raman_active": false, "kinetic_energy": "O 97%", "motion": "stretches Dy–O"}, {"frequency_cm-1": 509, "symmetry": "Ag", "relative_intensity": null, "raman_active": true, "kinetic_energy": "O 99%", "motion": "stretches Dy–O"}, {"frequency_cm-1": 538, "symmetry": "Bu (⊥ b)", "relative_intensity": 13, "raman_active": false, "kinetic_energy": "O 99%", "motion": "stretches Dy–O"}, {"frequency_cm-1": 571, "symmetry": "Bu (⊥ b)", "relative_intensity": 4, "raman_active": false, "kinetic_energy": "O 99%", "motion": "stretches Dy–O"}, {"frequency_cm-1": 600, "symmetry": "Bu (⊥ b)", "relative_intensity": 1, "raman_active": false, "kinetic_energy": "O 96%", "motion": "stretches Dy–O"}, {"frequency_cm-1": 604, "symmetry": "Ag", "relative_intensity": null, "raman_active": true, "kinetic_energy": "O 96%", "motion": "stretches Dy–O"}, {"frequency_cm-1": 622, "symmetry": "Ag", "relative_intensity": null, "raman_active": true, "kinetic_energy": "O 99%", "motion": "stretches Dy–O"}]}, "ground_state": {"method": "r²SCAN", "program": "our DFT code", "energy_above_hull_meV_per_atom": 27, "magnetic_order_without_4f_moments": "none"}, "notes_on_the_results": {"notes": ["The second strongest line, at 257 cm⁻¹, is 94% as strong as the strongest, so a small error could make them change places.", "The Born charges, as means over directions and each element's atoms, are 3.76 for Dy and −2.51 for O.", "The remaining notes are on the crystal's structure and ground state.", "The crystal lies 27 meV per atom above another structure of this formula, one from the Materials Project in space group Ia-3."]}, "run_times": {"this_property": ["Our DFT code, r²SCAN DFPT Γ-point phonons, permittivity and Born charges with their ground state (15 atoms, 60 k-points, 80-point k-mesh for the field's response in a reduced basis): 12 min on 16 vCPUs (Intel Xeon)."]}}